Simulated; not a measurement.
{"formula": "NdMg3", "space_group": "Fm-3m", "property": "orbital make-up of the electronic states", "method": {"name": "r²SCAN, with Löwdin's projections of the states", "program": "our DFT code", "known_error": "In our tests on 61 crystals, our DFT code and VASP agreed within 0.05 eV on a centre and 1 point on a share nine times in ten, but another choice of orbitals often changes a share by 10 to 60% of itself, and typically moves a centre by 0.1 eV, or by 0.3 for an early metal's d and 0.7 for a metal's p."}, "notes": ["Our DFT code projects the states on free atoms' orbitals, made orthogonal by Löwdin's method, and our own script averages over energy, so counts and shares are approximate.", "A shell's centre is the mean energy of the middle 80% of its filled states, over all its element's atoms, and its marks are the means around their 10% and 90% points. Its count includes its share of the bonds, so a formally empty shell has one too.", "Energies are from the Fermi level, and states are counted down to −17 eV. A shell may have gaps between its marks, so its centre is a mean and needn't be a level. Weight in a distant band can pull a mark far out, and the centre too.", "Densities of states are of both spins, and are converged to about 5%, except beside narrow peaks and in dips. Those at the Fermi level are averaged over about 0.1 eV, so beside a steep edge they take in its tail.", "The d shell of Nd is wide enough to take in part of the neighbours' states, so its weight in the filled states and at the Fermi level can be too high.", "The remaining notes are on the crystal's structure and ground state.", "Nd is calculated as trivalent, with its 4f electrons held in the core, so their moment and levels are left out. Its PAW file is pslibrary's, regenerated with an added f projector that was set by agreement with VASP."], "caution": "Some of these results are doubtful; see the notes after them.", "structure": {"cell": {"a": 7.403}, "sites": [["Nd", "4a", 0, 0, 0], ["Mg", "4b", 0.5, 0.5, 0.5], ["Mg", "8c", 0.25, 0.25, 0.25]], "relaxed_in": "r²SCAN", "starting_structure": "a measured one from the Crystallography Open Database"}, "values": {"filled_shells": {"Nd 5d": {"electrons_per_atom": 3.4, "centre_eV": -1.44, "lower_mark_eV": -3.1, "upper_mark_eV": -0.4}}, "states_at_the_fermi_level_per_eV_per_atom": 0.45, "mean_states_per_eV_per_atom_in_ranges_from_the_fermi_level": {"−1.5 to 0 eV": 0.58, "−0.3 to 0 eV": 0.43, "0 to 0.3 eV": 0.52, "0 to 1.5 eV": 0.53}, "shares_at_the_fermi_level_percent": {"Nd 5d": 59, "the rest": 41}, "states_at_the_fermi_level_per_eV_per_atom_of_its_element": {"Nd 5d": 1.07}}, "ground_state": {"method": "r²SCAN", "program": "our DFT code", "energy_above_hull_meV_per_atom": 0, "magnetic_order_without_4f_moments": "none"}, "notes_on_the_results": {"notes": ["Within 1.5 eV of the Fermi level the density of states, per eV and atom and averaged over about 0.1 eV, is highest (1.28) at −0.90 eV. It stays above half of that from −1.13 to −0.73 eV. Within 1.5 eV of the Fermi level it is lowest (0.24) at +0.50 eV.", "The rest of the states lies in shells that aren't named, such as most elements' outer s, or in no orbital, as between the atoms. At the Fermi level it is so large that the named shells are a poor description. Most metals' empty p shells aren't projected on, so their neighbours' counts and shares take in part of that weight."]}, "run_times": {"this_property": ["Our DFT code, r²SCAN single point with density of states (4 atoms, 8×8×8 k-mesh, 15×15×15 k-mesh for the density of states): 8 s on 4 vCPUs (AMD EPYC)."]}}